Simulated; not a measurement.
{"formula": "Ca2YInO", "space_group": "P4/mmm", "property": "Bader charges", "method": {"name": "r²SCAN, with Bader's analysis of the density", "program": "our DFT code", "known_error": "In our tests on over 100 crystals, our DFT code's and VASP's mean charges of an element differed by 0.01 e in the median, and by about 0.3 e at most, in perchlorates, where our DFT code's match a calculation with all the electrons."}, "notes": ["A Bader charge is not an oxidation state: in a salt it's usually smaller, and in an alloy it also counts how the atoms share the space.", "Our own script averages the atoms' charges, and gives any maximum of the density on a bond between two like atoms of a non-metal or metalloid to those atoms.", "Electrons between the atoms, as in an electride, count as an atom's unless the density has a maximum there."], "caution": "The crystal's structure or ground state is in some doubt; see the notes after the results.", "structure": {"cell": {"a": 4.791, "c": 4.857}, "sites": [["Ca", "2e", 0, 0.5, 0.5], ["Y", "1a", 0, 0, 0], ["In", "1c", 0.5, 0.5, 0], ["O", "1b", 0, 0, 0.5]], "relaxed_in": "r²SCAN", "starting_structure": "a calculated one from the Open Quantum Materials Database"}, "values": {"mean_charges_e": {"Ca": 1.31, "Y": 1.51, "In": -2.56, "O": -1.56}, "mean_basin_volumes_Å3": {"Ca": 14.3, "Y": 18.8, "In": 49.0, "O": 15.1}}, "ground_state": {"method": "r²SCAN", "program": "our DFT code", "energy_above_hull_meV_per_atom": 0, "magnetic_order": "none"}, "notes_on_the_results": {"notes": ["The remaining notes are on the crystal's structure and ground state.", "The ground state's bands, in r²SCAN, touch or overlap only slightly, and that functional can close a real gap."]}, "run_times": {"this_property": ["Our DFT code, r²SCAN single point with Bader charges (5 atoms, 768 k-points): 17 s on 4 vCPUs (AMD EPYC)."]}}